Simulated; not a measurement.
{"formula": "La2RhGe6", "space_group": "P-3m1", "property": "electric field gradients and quadrupole couplings", "method": {"name": "r²SCAN", "program": "dft", "known_error": "In our tests on 74 crystals, 83 quadrupole couplings of various elements lay typically 10% from the measured ones, and within 25% four times in five, though small ones can be far off."}, "notes": ["The gradients are for atoms at rest. Vzz is the tensor's principal value of largest size. A coupling is the size of eQVzz/h, for the isotope's tabulated quadrupole moment Q (Stone, IAEA, INDC(NDS)-0833, 2021)."], "caution": "Some of these results are doubtful; see the notes after them.", "structure": {"cell": {"a": 6.223, "c": 5.399}, "sites": [["La", "2d", "1/3", "2/3", 0.1765], ["Rh", "1a", 0, 0, 0], ["Ge", "6i", 0.1731, 0.8269, 0.6815]], "relaxed_in": "r²SCAN", "starting_structure": "a calculated one from the Alexandria database"}, "values": {"sites": {"La": {"Vzz_1e21_V_per_m2": 1.05, "asymmetry": 0.0, "Vzz_axis": "along c", "isotope": "139La", "quadrupole_coupling_size_MHz": 5.25, "highest_NQR_line_MHz": 1.12}, "Rh": {"Vzz_1e21_V_per_m2": -2.71, "asymmetry": 0.0}, "Ge": {"Vzz_1e21_V_per_m2": -7.8, "asymmetry": 0.73, "isotope": "73Ge", "quadrupole_coupling_size_MHz": 37.0, "highest_NQR_line_MHz": 5.89}}}, "ground_state": {"method": "r²SCAN", "program": "dft", "energy_above_hull_meV_per_atom": 103, "magnetic_order": "none"}, "notes_on_the_results": {"notes": ["At Rh and Ge, a coarser mesh of k-points may change the gradient by up to a quarter, or by 0.04 × 10²¹ V/m² where it is small."]}, "run_times": {"this_property": ["r²SCAN single point with electric field gradients, 2 runs (9 atoms): 16 s (1,200 k-points) and 21 s (2,535 k-points) on 16 vCPUs (AMD EPYC)."]}}